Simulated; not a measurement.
{"formula": "CdAl4As4S", "space_group": "R3m", "property": "dielectric response", "method": {"name": "r²SCAN perturbation theory, at 0 K", "program": "dft", "known_error": "In our tests against measurements, in r²SCAN, electronic permittivities of main-group and closed-shell compounds were typically 4% too high (65 crystals), and static ones under 20 were 4% off (85, mostly measured at room temperature)."}, "notes": ["The indices and the reflectance, at normal incidence, hold well below the gap and above the vibrations, and the polarisability is by Clausius and Mossotti's relation. A single permittivity is a mean over directions, and the single index and the reflectance follow from the mean electronic permittivity. The principal indices are listed lowest first, and the birefringence is their spread.", "Tensors have x along a and y in the plane of a and b, and a Born tensor is that of the atom at its site's listed position, with a row for each direction of the field. An element's sites are numbered in the structure's order.", "The listed frequencies are harmonic, at Γ and transverse, with each degenerate set given once. Stability away from Γ wasn't calculated.", "The static permittivity is for a cell that keeps its shape, so it leaves out any part from a piezoelectric strain.", "The remaining notes are on the crystal's structure and ground state.", "The gap in r²SCAN is typically 20 to 30% too narrow, by our tests."], "structure": {"cell": {"a": 4.029, "c": 49.658}, "sites": [["Cd", "3a", 0, 0, 0], ["Al", "3a", 0, 0, 0.1995], ["Al", "3a", 0, 0, 0.4012], ["Al", "3a", 0, 0, 0.5988], ["Al", "3a", 0, 0, 0.8002], ["As", "3a", 0, 0, 0.1498], ["As", "3a", 0, 0, 0.549], ["As", "3a", 0, 0, 0.7505], ["As", "3a", 0, 0, 0.948], ["S", "3a", 0, 0, 0.3555]], "relaxed_in": "r²SCAN", "starting_structure": "a calculated one, made by putting other elements into a structure from the Materials Project or the Crystallography Open Database and relaxing it with the learned potential PET-OMat"}, "values": {"static_permittivity": 10.1, "electronic_permittivity": 7.69, "ionic_permittivity": 2.46, "refractive_index": 2.77, "principal_refractive_indices": [2.767, 2.767, 2.783], "birefringence": 0.016, "reflectance_below_the_gap": 0.221, "electronic_polarisability_Å3_per_formula_unit": 38.3, "static_permittivity_tensor": [[10.1, 0, 0], [0, 10.1, 0], [0, 0, 10.2]], "electronic_permittivity_tensor": [[7.66, 0, 0], [0, 7.66, 0], [0, 0, 7.75]], "born_charges_e": [{"site": "Cd", "mean": 2.14, "tensor": [[1.97, 0, 0], [0, 1.97, 0], [0, 0, 2.48]]}, {"site": "Al1", "mean": 2.14, "tensor": [[2.18, 0, 0], [0, 2.18, 0], [0, 0, 2.04]]}, {"site": "Al2", "mean": 2.48, "tensor": [[2.32, 0, 0], [0, 2.32, 0], [0, 0, 2.81]]}, {"site": "Al3", "mean": 2.07, "tensor": [[2.18, 0, 0], [0, 2.18, 0], [0, 0, 1.84]]}, {"site": "Al4", "mean": 2.14, "tensor": [[2.18, 0, 0], [0, 2.18, 0], [0, 0, 2.07]]}, {"site": "As1", "mean": -2.13, "tensor": [[-2.17, 0, 0], [0, -2.17, 0], [0, 0, -2.05]]}, {"site": "As2", "mean": -2.13, "tensor": [[-2.19, 0, 0], [0, -2.19, 0], [0, 0, -2.0]]}, {"site": "As3", "mean": -2.17, "tensor": [[-2.24, 0, 0], [0, -2.24, 0], [0, 0, -2.02]]}, {"site": "As4", "mean": -2.0, "tensor": [[-2.21, 0, 0], [0, -2.21, 0], [0, 0, -1.58]]}, {"site": "S", "mean": -2.55, "tensor": [[-2.03, 0, 0], [0, -2.03, 0], [0, 0, -3.58]]}], "infrared_active_frequencies_cm-1": [42, 52, 67, 77, 106, 124, 188, 218, 224, 251, 347, 349, 353, 357, 359, 370, 378, 456], "permittivity_that_each_adds": [0.11, 0.0, 0.02, 0.0, 0.06, 0.0, 0.05, 0.03, 0.38, 0.08, 0.0, 0.0, 0.01, 1.11, 0.36, 0.08, 0.01, 0.14], "other_optical_frequencies_cm-1": [], "highest_polar_longitudinal_frequency_cm-1": 473}, "ground_state": {"method": "r²SCAN", "program": "dft", "energy_above_hull_meV_per_atom": 0, "magnetic_order": "none"}, "notes_on_the_results": {"notes": ["Of the 2.46 that the ions add to the mean permittivity, 1.11 comes from the vibration at 357 cm⁻¹ (kinetic energy 74% Al and 26% As), 0.38 from that at 224 cm⁻¹ (84% S and 15% Cd) and 0.36 from that at 359 cm⁻¹ (81% Al and 19% As). The lowest vibration that adds 0.1 or more is at 42 cm⁻¹ (49% Cd, 31% As and 11% Al), and adds 0.11. The polar vibrations' mean frequency, weighted by what each adds and taken over inverse squares, is 159 cm⁻¹.", "The lowest optical vibration's kinetic energy is 49% Cd, 31% As and 11% Al, and the highest one's 61% Al and 37% S."]}, "run_times": {"this_property": ["r²SCAN DFPT Γ-point phonons, permittivity and Born charges with their ground state (10 atoms, 100 k-points, 240-point k-mesh for the field's response in a reduced basis): 8.0 min on 16 vCPUs (AMD EPYC)."]}}